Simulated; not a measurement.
{"subject": "Si₃Ge with Zn on 2.08% of the Si sites (7.5×10²⁰ cm⁻³)", "series": ["Dopants on 2.08% of the Si sites of Si₃Ge (7.5×10²⁰ cm⁻³)", "Zn on Si in Si₃Ge"], "host": {"name": "Si₃Ge", "space_group": "P-4m2", "conventional_vectors_ang": {"a": [0.0, -3.886, 0.0], "b": [3.886, 0.0, 0.0], "c": [0.0, 0.0, 5.493]}, "about": "Its lattice was relaxed beforehand in our DFT code, with r²SCAN. It's an ordered model of an alloy whose real crystals are usually disordered.", "conduction_edge_at": "M", "valence_edge_at": "Γ"}, "cell": {"about": "One neutral dopant in a periodic cell with the undoped lattice, so the dopants form an ordered array, all of them substitutional, with no pairs, clusters or compensating defects. It doesn't show whether so much can be dissolved, or how much of it would be active in a real sample. In particular, one neutral dopant can't form a negative DX centre by taking another's electron.", "formula": "Ge16Si47Zn", "nearest_dopants_apart_ang": 11.0, "vectors_ang": [[0.0, 0.0, -10.985], [7.771, 7.771, 5.493], [7.771, -7.771, -5.493]]}, "structure": {"method": "r²SCAN in VASP 6.6.1 (our patched build), on a k-mesh of 3×3×3, through Γ, with our own optimiser. PBEsol first relaxed 12 starts with no symmetry in a cell of 64 atoms: the dopant on each of the 2 distinct sites, and on the best one or two, with its neighbours moved out or in, with a bond broken in either of two ways, and shaken. r²SCAN then relaxed the lowest few there, each with the symmetry that it nearly had, and the best once more with no symmetry and a bond stretched. A form with less symmetry is taken only if it's lower by about 0.03 eV. In r²SCAN, a dopant whose valence differs from the replaced atom's began with a moment, and unless one is given lost it, or was lower without it. A hybrid's own relaxation, which wasn't run, might trap a carrier that this leaves free.", "site": "Si 2g, beside 2 Si and 2 Ge", "point_group": "mm2", "keeps_the_site's_symmetry": true, "dopant's_move_ang": 0.06, "bonds_ang": ["Si 2.361", "Si 2.361", "Ge 2.428", "Ge 2.428"], "the_replaced_atom's_bonds_ang": ["Si 2.362", "Si 2.362", "Ge 2.396", "Ge 2.396"], "atoms_near_the_dopant_ang": ["Zn 0.000 0.000 0.000", "Si 1.976 0.000 1.292", "Si -1.976 0.000 1.292", "Ge 0.000 -1.928 -1.477", "Ge 0.000 1.927 -1.477", "Si 1.958 -1.925 2.636", "Si -1.957 -1.925 2.636", "Si -1.957 1.925 2.636", "Si 1.957 1.925 2.636", "Si 0.000 3.862 -0.064", "Si 0.000 -3.862 -0.064", "Si 3.897 0.000 -0.043", "Si -3.897 0.000 -0.043", "Si 1.936 -1.948 -2.868", "Si -1.936 -1.948 -2.868", "Si -1.936 1.948 -2.868", "Si 1.936 1.948 -2.868"], "other_forms": [{"energy_over_it_eV": 0.18, "site": "Si 1c, beside 4 Si", "point_group": "-42m", "keeps_the_site's_symmetry": true, "dopant's_move_ang": 0.0, "bonds_ang": ["Si 2.368", "Si 2.368", "Si 2.368", "Si 2.368"]}], "notes": ["Another site or form lies close, and the other methods might prefer it."]}, "lattice_strain": {"method": "r²SCAN in VASP 6.6.1 (our patched build): the doped cell's stress, less the undoped cell's and corrected for the plane waves' cutoff and the forces left on its atoms, over the host's stiffness. This is the strain that would free the cell, to first order, averaged over the dopant's orientations. It includes the free carriers' own effect. The bands below are at the undoped lattice, and the gap's further change is the undoped host's under this strain, in r²SCAN.", "known_error": "Against measured lattices, for 17 dopants in Si, Ge, diamond, GaAs, GaSb and two oxides, the median error in the strain over the dopants' density was 0.25 Å³, or 9%, with every sign right, which passed our check. In those oxides, Nb's in SrTiO₃ was 1% too large, and Sn's in In₂O₃ 37% too small. It has no layered host.", "mean_linear_strain_percent": 0.045, "by_axis_percent": {"across c": -0.005, "along c": 0.143}, "linear_strain_over_the_dopants'_density_ang3": 0.59, "gap's_further_change_eV": -0.005}, "bands": {"method": "Each method is a self-consistent run in VASP 6.6.1 (our patched build) on the structure above, with a Gaussian smearing of 0.08 eV and no spin–orbit coupling. Our own script unfolds its orbitals by projecting them on the host's Bloch states. A doped cell's band edge is where most of the weight of the host's edge state has gone, so the dopant's own states may lie in the gap beyond it. Where the dopant splits degenerate states, an edge or valley is the mean of those that fold onto one k-point of the cell. Changes are from the same cell with no dopant, and an edge's own shift is against the mean potential at the cores of the host's atoms beyond the dopant's neighbours. A share on an atom is that of the weight within all the atoms' spheres. Carriers count as free where over half of their orbital (or 35%, if that gives a whole number of them) lies on the host's few states nearest the edge, or nearly all on its nearest dozen, and the edge itself holds some. Two filled orbitals that share one such state evenly count as one. The plane waves reach 430 eV, with the PAW files Ge_GW, Si_GW and Zn_GW. The undoped host's Fermi surface for that many carriers comes from fine k-meshes of its primitive cell, in the same method, at 0 K, and gives the rigid bands' values. The unfolded band's shift and slope at 4 pairs of k-points then give the values with the dopant, and those with the same carriers in a uniform background in its place. Those points lie away from the array's Bragg planes, on HSE06's surface for the nearest of 0.5, 1, 2 or 3 carriers in the cell. An ordered array also slows an orbital just by mixing in the host's states that it folds nearby, as a random alloy wouldn't. So the slope is divided by that which the same mixture of up to 14 of the nearest would have in the rigid bands. The Fermi level and the edges keep the array's repulsion between those states, except among nearly level ones, whose mean is taken. The optical mass is ne²/ε₀ωp², with ωp unscreened, so a measured plasma edge lies lower by about √ε∞. It has no enhancement by phonons. None of these functionals has the carriers' dynamical screening, which narrows a real doped crystal's gap, and only the hybrid has part of their exchange. Levels are from the doped cell's valence edge, and their ranges are over the k-points that were run. The dopant's own are the states with over a quarter of their weight on it, within the energies that were looked at. For these levels, an edge that isn't well defined is taken as the undoped cell's, aligned by the potential at the cores, or, in a cell with no free carriers or partly filled band, as its lowest empty level, if that is higher.", "known_error": "The masses missed our check against measured plasma energies: for 10 pairs of host and dopant, HSE06's median error was 32%, and the meta-GGAs' 19 to 34%. In HSE06, Mo in In₂O₃ got no mass, and counts as a miss. P in Ge was within 1%, Sn in In₂O₃ about 10% too light, C in GaAs 45% too heavy, and Nb in SrTiO₃ 65% too light. Two labs' masses for Al in ZnO themselves differ by a factor of 1.8. The rise of the absorption edge, or of the Fermi level over the valence edge, missed our check: for 10 donors in oxides and GaN, HSE06's was always above the measured one, by a median of 0.24 eV, or 82%, and the meta-GGAs' by 0.23 to 0.29 eV. It had the right order in 39 of the 41 pairs of one lab's samples that differ by over 0.05 eV. The gap's narrowing by carriers missed our check: for Si in β-Ga₂O₃ and Zn in GaAs, HSE06 gave only about 12% of that inferred from measurements, and the meta-GGAs about 5%. Which of a dopant's carriers are bound, and its own levels, weren't checked against measurements, and one dopant in a cell can't be a mixture of charge states. Mo on 6.25% of In₂O₃'s In sites has no free electrons here in HSE06, though measured Mo-doped films have 2 to 5×10²⁰ cm⁻³. In our tests on F in ZnO and Al in Si, a cutoff of 620 eV with finer grids moved the meta-GGAs' change of gap, Fermi level and mass by at most 1%. For Al in 54 atoms of Si, a finer k-mesh moved HSE06's by 3%, 1% and under 1%. The array's shape matters. For 147 dopants in two shapes of cell, scaled to one concentration, r²SCAN's change of gap differed by a median of 0.012 eV (28% of it), and for one in ten by over 0.04 eV, or more than its own size. Between two shapes of cell, for 120 donors and acceptors in r²SCAN, the dopant's effect on the Fermi level differed by a median of 0.006 eV (2% of its depth), and for one in ten by over 0.04 eV (9%). Its effect on the mass differed by under 4% of the mass for nine in ten.", "HSE06, a screened hybrid": {"k_mesh": "2×2×2, shifted off Γ", "spin": "It was started with a moment, and the array's moments are all parallel. An edge's level is the two spins' mean.", "outcome": "Each dopant gives 2 free holes to the host's valence band, or 1.5×10²¹ cm⁻³.", "moment_bohr_magnetons": {"in_the_dopant's_sphere": 0.03, "in_its_neighbours'": 0.12}, "undoped_gap_eV": 0.907, "gap_change_eV": -0.234, "conduction_edge": {"shift_eV": 0.08, "weight_kept_percent": 97, "on_the_dopant_percent": 1.0, "minority_spin_over_majority_eV": 0.005}, "valence_edge": {"shift_eV": 0.315, "weight_kept_percent": 80, "on_the_dopant_percent": 5.7, "split_in_the_minority_spin_between": [{"shift_eV": -0.575, "weight_percent": 12}, {"shift_eV": 0.275, "weight_percent": 44}, {"shift_eV": 0.446, "weight_percent": 37}], "minority_spin_over_majority_eV": 0.077}, "next_valleys": [{"band": "conduction", "at": "0.33 of the way from Γ to Z", "from_the_edge_when_undoped_eV": 0.179, "change_eV": 0.006}], "free_holes": {"undoped_in_a_uniform_background": {"gap_change_eV": -0.019, "fermi_level_below_the_valence_edge_eV": 0.446, "optical_mass_in_electron_masses": 0.368, "unscreened_plasma_energy_eV": 2.38}, "undoped_with_rigid_bands": {"fermi_level_below_the_valence_edge_eV": 0.423, "optical_mass_in_electron_masses": 0.372, "optical_mass_by_axis": {"across c": 0.372, "along c": 0.372}, "unscreened_plasma_energy_eV": 2.37, "states_at_the_fermi_level_per_eV_cm3": 5.9e+21}}, "notes": ["We couldn't follow the unfolded band at the sampled k-points, where the dopant mixes strongly with it or another band crosses it, so it's given no Fermi level or mass."]}, "r²SCAN, a meta-GGA": {"k_mesh": "3×3×3, through Γ", "spin": "It was started with a moment, and lost it.", "outcome": "Each dopant gives 2 free holes to the host's valence band, or 1.5×10²¹ cm⁻³.", "undoped_gap_eV": 0.553, "gap_change_eV": -0.156, "conduction_edge": {"shift_eV": 0.081, "weight_kept_percent": 97, "on_the_dopant_percent": 1.1}, "valence_edge": {"shift_eV": 0.237, "weight_kept_percent": 86, "on_the_dopant_percent": 5.6, "split_between": [{"shift_eV": -0.694, "weight_percent": 7}, {"shift_eV": 0.21, "weight_percent": 44}, {"shift_eV": 0.265, "weight_percent": 42}]}, "next_valleys": [{"band": "conduction", "at": "0.33 of the way from Γ to Z", "from_the_edge_when_undoped_eV": 0.189, "change_eV": 0.007}], "free_holes": {"with_the_dopant": {"fermi_level_below_the_valence_edge_eV": 0.354, "fermi_level_below_the_conduction_edge_eV": 0.751, "optical_mass_in_electron_masses": 0.416, "unscreened_plasma_energy_eV": 2.23}, "undoped_in_a_uniform_background": {"gap_change_eV": 0.031, "fermi_level_below_the_valence_edge_eV": 0.427, "optical_mass_in_electron_masses": 0.373, "unscreened_plasma_energy_eV": 2.36}, "undoped_with_rigid_bands": {"fermi_level_below_the_valence_edge_eV": 0.43, "optical_mass_in_electron_masses": 0.37, "optical_mass_by_axis": {"across c": 0.37, "along c": 0.372}, "unscreened_plasma_energy_eV": 2.37, "states_at_the_fermi_level_per_eV_cm3": 5.9e+21}, "rigid_bands'_change_with_spin_orbit_coupling": {"fermi_level's_depth_eV": 0.037, "optical_mass_percent": 2}}, "band_at_the_fermi_surface": {"slope_over_the_undoped_band's": 0.89, "at_each_pair_of_k_points": [0.91, 0.83, 0.84, 0.97], "with_only_the_seven_nearest_put_down_to_the_array": 0.78, "with_the_array's_own_slowing": 0.72, "weight_kept_percent": 61, "on_the_dopant_percent": 9.5, "mostly_in_its_shell": "p", "on_the_replaced_atom_when_undoped_percent": 1.4}, "notes": ["The dopant's effect on the Fermi level's depth is uncertain. Against the uniform background it's -0.07 eV by the sampled k-points, but -0.12 eV by the two cells' own k-meshes, of a depth of 0.35 eV.", "It may also have a state with a moment, as another method does. Their energies weren't compared.", "The mass with the dopant is rough, and may change much with the cell, since the band keeps only 61% of its weight at the sampled k-points."]}, "TASK, a meta-GGA made for band gaps": {"k_mesh": "3×3×3, through Γ", "spin": "It was started with a moment, and lost it.", "outcome": "Each dopant gives 2 free holes to the host's valence band, or 1.5×10²¹ cm⁻³.", "undoped_gap_eV": 0.756, "gap_change_eV": -0.172, "conduction_edge": {"shift_eV": 0.087, "weight_kept_percent": 97, "on_the_dopant_percent": 0.9}, "valence_edge": {"shift_eV": 0.259, "weight_kept_percent": 86, "on_the_dopant_percent": 5.7, "split_between": [{"shift_eV": -0.777, "weight_percent": 7}, {"shift_eV": 0.232, "weight_percent": 44}, {"shift_eV": 0.291, "weight_percent": 42}]}, "next_valleys": [{"band": "conduction", "at": "0.33 of the way from Γ to Z", "from_the_edge_when_undoped_eV": 0.254, "change_eV": 0.007}], "free_holes": {"with_the_dopant": {"fermi_level_below_the_valence_edge_eV": 0.392, "fermi_level_below_the_conduction_edge_eV": 0.977, "optical_mass_in_electron_masses": 0.388, "unscreened_plasma_energy_eV": 2.31}, "undoped_in_a_uniform_background": {"gap_change_eV": 0.034, "fermi_level_below_the_valence_edge_eV": 0.476, "optical_mass_in_electron_masses": 0.343, "unscreened_plasma_energy_eV": 2.46}, "undoped_with_rigid_bands": {"fermi_level_below_the_valence_edge_eV": 0.479, "optical_mass_in_electron_masses": 0.341, "optical_mass_by_axis": {"across c": 0.34, "along c": 0.342}, "unscreened_plasma_energy_eV": 2.47, "states_at_the_fermi_level_per_eV_cm3": 5.3e+21}}, "band_at_the_fermi_surface": {"slope_over_the_undoped_band's": 0.88, "at_each_pair_of_k_points": [0.88, 0.83, 0.84, 0.94], "with_only_the_seven_nearest_put_down_to_the_array": 0.77, "with_the_array's_own_slowing": 0.71, "weight_kept_percent": 61, "on_the_dopant_percent": 9.8, "mostly_in_its_shell": "p", "on_the_replaced_atom_when_undoped_percent": 1.4}, "notes": ["The dopant's effect on the Fermi level's depth is uncertain. Against the uniform background it's -0.08 eV by the sampled k-points, but -0.13 eV by the two cells' own k-meshes, of a depth of 0.39 eV.", "It may also have a state with a moment, as another method does. Their energies weren't compared.", "The mass with the dopant is rough, and may change much with the cell, since the band keeps only 61% of its weight at the sampled k-points."]}, "LAK, a meta-GGA made for gaps and bonding": {"k_mesh": "3×3×3, through Γ", "spin": "It was started with a moment, and the array's moments are all parallel. An edge's level is the two spins' mean.", "outcome": "The dopant mixes so strongly with the host's valence band that its holes are neither clearly free nor clearly bound, so they are given no number, Fermi level or mass.", "moment_bohr_magnetons": {"cell": 1.25, "in_the_dopant's_sphere": 0.09, "in_its_neighbours'": 0.28}, "undoped_gap_eV": 0.929, "conduction_edge": {"shift_eV": 0.076, "weight_kept_percent": 97, "on_the_dopant_percent": 1.0, "minority_spin_over_majority_eV": 0.013}, "valence_edge": {"note": "It isn't well defined, since the dopant spreads its weight over levels that lie well apart.", "split_in_the_minority_spin_between": [{"shift_eV": -0.515, "weight_percent": 14}, {"shift_eV": 0.24, "weight_percent": 43}, {"shift_eV": 0.418, "weight_percent": 35}]}, "next_valleys": [{"band": "conduction", "at": "0.33 of the way from Γ to Z", "from_the_edge_when_undoped_eV": 0.156, "change_eV": 0.008}], "impurity_bands_in_the_gap": [{"spin": "minority", "mean_eV": 0.17, "range_eV": [0.03, 0.42], "filled_percent": 2, "on_the_dopant_percent": 13, "on_its_neighbours_percent": 32, "can_hold_electrons": 1}], "energies_looked_at_eV": [-1.2, 3.5]}}, "run_times": ["PBEsol relaxation of a doped cell in VASP, 12 runs (64 atoms): 181 to 586 s each on 8 vCPUs (AMD EPYC, Intel Xeon).", "r²SCAN relaxation of a doped cell in VASP, 4 runs (64 atoms): 306 to 1,703 s each on 32 vCPUs (AMD EPYC, Intel Xeon).", "r²SCAN bands of the doped cell in VASP, 2 runs (64 atoms): 859 to 1,690 s each on 32 vCPUs (AMD EPYC, Intel Xeon).", "r²SCAN bands of the undoped cell in VASP (64 atoms): 358 s on 32 vCPUs (AMD EPYC).", "r²SCAN bands of the undoped cell with carriers in a uniform background in VASP (64 atoms): 474 s on 32 vCPUs (AMD EPYC).", "TASK bands of the doped cell in VASP (64 atoms): 821 s on 32 vCPUs (Intel Xeon).", "TASK bands of the undoped cell in VASP (64 atoms): 458 s on 32 vCPUs (Intel Xeon).", "TASK bands of the undoped cell with carriers in a uniform background in VASP (64 atoms): 557 s on 32 vCPUs (AMD EPYC).", "LAK bands of the doped cell in VASP (64 atoms): 608 s on 32 vCPUs (AMD EPYC).", "LAK bands of the undoped cell in VASP (64 atoms): 307 s on 32 vCPUs (AMD EPYC).", "LAK bands of the undoped cell with carriers in a uniform background in VASP (64 atoms): 519 s on 32 vCPUs (AMD EPYC).", "HSE06 bands of the doped cell in VASP (64 atoms): 7,909 s on 32 vCPUs (AMD EPYC).", "HSE06 bands of the undoped cell in VASP (64 atoms): 6,282 s on 32 vCPUs (Intel Xeon).", "HSE06 bands of the undoped cell with carriers in a uniform background in VASP (64 atoms): 2,600 s on 32 vCPUs (AMD EPYC).", "r²SCAN stress of the doped cell in VASP (64 atoms): 1,350 s on 16 vCPUs (Intel Xeon).", "r²SCAN stress of the undoped cell in VASP (64 atoms): 439 s on 32 vCPUs (Intel Xeon)."]}